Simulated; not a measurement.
{"formula": "BiInGeO5", "space_group": "C2/c", "property": "large polarons", "method": {"name": "r²SCAN, by Fröhlich's model and Feynman's solution of it, from the band masses, the Born charges and the vibrations at Γ", "program": "dft", "known_error": "In our tests on six simple semiconductors and halides, the electrons' coupling lay within 20% of the value that follows from measurements in five (listed by Devreese, arXiv:cond-mat/0004497) and was half of it in CuCl (whose measured phonon we took from memory), and holes, edges of d or f bands and compounds of Pb, Bi or Po weren't tested."}, "notes": ["The values leave out spin–orbit coupling.", "The remaining notes are on the crystal's structure and ground state.", "With spin–orbit coupling a gap in r²SCAN is usually too narrow, so it needn't be nearer the real one than the gap without."], "caution": "Some of these results are doubtful; see the notes after them.", "structure": {"cell": {"a": 6.829, "b": 9.522, "c": 7.223, "beta": 112.88}, "sites": [["Bi", "4e", 0, 0.3184, 0.25], ["In", "4a", 0, 0, 0], ["Ge", "4e", 0, 0.6741, 0.25], ["O", "4e", 0, 0.0971, 0.25], ["O", "8f", 0.1184, 0.2183, 0.6192], ["O", "8f", 0.177, 0.4317, 0.9387]], "relaxed_in": "r²SCAN", "starting_structure": "a calculated one from the Alexandria database"}, "values": {"electron_frohlich_coupling": null, "electron_polaron_binding_meV": null, "electron_polaron_mass_m_e": null, "hole_frohlich_coupling": null, "hole_polaron_binding_meV": null, "hole_polaron_mass_m_e": null, "mean_longitudinal_polar_phonon_meV": null}, "ground_state": {"method": "r²SCAN", "program": "dft", "energy_above_hull_meV_per_atom": 50, "magnetic_order": "none"}, "notes_on_the_results": {"notes": ["A vibration at Γ is imaginary, at 82i cm⁻¹, so the crystal would distort. That vibration's kinetic energy is 68% O and 30% Bi. The model can't be solved with that vibration. ε∞, which doesn't depend on the vibrations, is 4.62.", "The remaining notes are on the crystal's structure and ground state.", "Without spin–orbit coupling, a wide gap in r²SCAN of an oxide of Bi is typically within about 10% of the measured edge of absorption."]}, "run_times": {"this_property": ["r²SCAN DFPT Γ-point phonons, permittivity and Born charges with their ground state (16 atoms, 45 k-points, further k-points of its own for the field's response): 41 s on 16 vCPUs (Intel Xeon).", "r²SCAN single point with band energies, 2 runs (16 atoms, 45 k-points): 22 s (bands at 197 k-points) and 36 s (bands at 393 k-points) on 16 vCPUs (Intel Xeon).", "r²SCAN single point with band energies, 4 runs (16 atoms, 45 k-points): from 14 s to 23 s (both of those: bands at 27 k-points) on 4 vCPUs (Intel Xeon), summing to 68 s.", "Together these used 31 vCPU-minutes."]}}